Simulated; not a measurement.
{"formula": "KCdPS4", "space_group": "P2_1/m", "property": "spin–orbit splittings at the band edges", "method": {"name": "r²SCAN with spin–orbit coupling", "program": "dft", "known_error": "In our tests on 11 semiconductors with no atom heavier than tellurium, r²SCAN's split-off energies were typically 5% under the measured ones (in Carrier and Wei, arXiv:cond-mat/0403409), while its gaps are usually too narrow, and its spin splittings have had only one test against measurement (Sakano et al., arXiv:1205.3005)."}, "notes": ["The bands, and so the gap, were made self-consistent with spin–orbit coupling, with no atom moved.", "The crystal has an inversion, which with time reversal keeps every level twofold, so no band's spins are split.", "Coordinates of k are in the reciprocal axes of the conventional cell.", "The remaining notes are on the crystal's structure and ground state.", "The gap in r²SCAN+rVV10 is typically 20 to 30% too narrow, by our tests."], "values": {"r²SCAN_gap_without_the_coupling_eV": 2.46, "r²SCAN_gap_with_the_coupling_eV": 2.46, "valence_top_at": "near k = (0.42, 0, 0.33)", "conduction_bottom_at": "Γ", "valence_spin_splitting_meV": 0, "valence_spin_splitting_coefficient_α_eV_Å": 0, "conduction_spin_splitting_meV": 0, "conduction_spin_splitting_coefficient_α_eV_Å": 0}, "structure": {"cell": {"a": 6.232, "b": 6.679, "c": 8.301, "beta": 107.14}, "sites": [["K", "2e", 0.2595, 0.25, 0.0647], ["Cd", "2e", 0.2296, 0.25, 0.5457], ["P", "2e", 0.7856, 0.25, 0.6744], ["S", "2e", 0.5813, 0.25, 0.433], ["S", "2e", 0.5979, 0.25, 0.8366], ["S", "4f", 0.0017, 0.0088, 0.7145]], "relaxed_in": "r²SCAN+rVV10", "starting_structure": "a calculated one from the Alexandria database"}, "ground_state": {"method": "r²SCAN+rVV10", "program": "dft", "energy_above_hull_meV_per_atom": 7, "magnetic_order": "none"}, "notes_on_the_results": {"notes": ["Without the coupling, neither edge is a threefold level that lies clear of the other bands, so no split-off energy is given."]}, "run_times": {"this_property": ["r²SCAN single point, 2 runs (14 atoms): 10 s (30 k-points) and 23 s (120 k-points) on 4 vCPUs (Intel Xeon).", "r²SCAN single point with band energies (14 atoms, 30 k-points, bands at 87 k-points): 13 s on 16 vCPUs (Intel Xeon).", "r²SCAN single point with band energies (14 atoms, 30 k-points, bands at 34 k-points): 27 s on 4 vCPUs (Intel Xeon).", "r²SCAN+SOC single point with band energies (14 atoms, 30 k-points, with a search for the band edges over many further k-points): 11 s on 16 vCPUs (AMD EPYC).", "Together these used 10 vCPU-minutes."]}}